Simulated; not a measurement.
{"formula": "CuAuF4", "space_group": "I4/mcm", "property": "magnetic ordering temperature, exchange couplings and magnons", "method": {"name": "r²SCAN linear response, with a classical Monte Carlo", "program": "The DFT code and UppASD 6.0.2", "known_error": "Our tests had too few crystals with such spins to give its error, but a weak ferromagnet's temperature can be over ten times too high."}, "notes": ["These values belong to the calculated collinear order, which may well not be the real one, and another order would have others.", "The spins are turned slightly, with all the electrons free to relax, and the energy is mapped on E = −Σ J e·e over pairs of unit vectors, so a positive J favours parallel spins.", "The response is on a k-mesh of 600 points, with 132 empty bands and a smearing of 0.1 eV.", "The Curie–Weiss temperature is much rougher than an ordering temperature, and can have the wrong sign where couplings compete.", "The values leave out spin–orbit coupling.", "The remaining notes are on the crystal's structure and ground state.", "Without a U, r²SCAN can turn an insulating oxide or halide with moments into a metal.", "r²SCAN can give a metal moments that are too large, or that the real one lacks, and can choose the wrong order."], "caution": "Some of these results are doubtful; see the notes after them.", "structure": {"cell": {"a": 5.292, "c": 10.538}, "sites": [["Cu", "4a", 0, 0, 0.25], ["Au", "4d", 0, 0.5, 0], ["F", "16l", 0.1834, 0.6834, 0.1409]], "relaxed_in": "r²SCAN", "starting_structure": "a calculated one from the Open Quantum Materials Database"}, "values": {"curie_temperature_K": null}, "ground_state": {"method": "r²SCAN", "program": "dft", "energy_above_hull_meV_per_atom": 194, "magnetic_order": "ferrimagnetic"}, "notes_on_the_results": {"notes": ["This response gave KCuF₃ over four times its measured temperature, so for a fluoride with spins on Cu none of the figures below is given as a value.", "An oxide or a halide without a gap is often a false metal, whose couplings can be far from the real crystal's.", "In this calculation it is a metal. Its spins are Cu 0.37 μB, within atomic spheres. The moment on Au (0.23 μB) counts as induced, and not as a spin.", "The chief couplings in meV, each with the first atom's number of such neighbours: Cu–Cu +2.68 (4 at 3.74 Å), +0.10 (2 at 5.27 Å), +0.84 (4 at 5.29 Å), +1.00 (8 at 6.46 Å), +0.40 (8 at 7.47 Å).", "All of one atom's couplings add up to: Cu +25.8 meV. The model fades them out between 7 and 14 Å, and each sum is of the faded ones, though the chief couplings are given whole.", "In the model this order is stable against every small turn, so no spiral, canting or other order lies lower.", "In a classical Monte Carlo (UppASD) it orders at 84 K, against 100 K in mean field. Moments this small change their size as they turn, which the model leaves out, so the temperatures may be wrong by a factor of two or more. The Curie–Weiss temperature is +100 K.", "Magnons, by UppASD's linear spin-wave theory without anisotropy: their band is 207 meV wide, and no stiffness is given for the long waves, since it would rest on the net moment, and these spins don't add up to the crystal's. The higher magnons would be broadened by the electrons' spin flips. The model holds these small moments at a fixed size, so its magnons may be far off.", "The remaining notes are on the crystal's structure and ground state.", "Spin–orbit coupling takes the ground state's density of states at the Fermi level from 0.27 to 0.43 per eV per atom."]}, "run_times": {"this_property": ["r²SCAN single point (12 atoms, 5×5×5 k-mesh, spin-polarised, light settings): 6 s on 4 vCPUs (AMD EPYC).", "r²SCAN single point with exchange couplings (12 atoms, 600 k-points, spin-polarised): 30 min on 16 vCPUs (Intel Xeon).", "UppASD, classical Heisenberg Monte Carlo temperature scan with the model's ground state and spin waves (2 spins and 160 couplings per cell, supercells of some thousands of spins): 22 s on 16 vCPUs (AMD EPYC).", "Together these used 8.0 vCPU-hours."]}}